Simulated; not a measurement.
{"formula": "RbSr2US5", "space_group": "Immm", "property": "orbital make-up of the electronic states", "method": {"name": "r²SCAN+rVV10, with Löwdin's projections of the states", "program": "our DFT code", "known_error": "In our tests on 61 crystals, our DFT code and VASP agreed within 0.05 eV on a centre and 1 point on a share nine times in ten, but another choice of orbitals often changes a share by 10 to 60% of itself, and typically moves a centre by 0.1 eV, or by 0.3 for an early metal's d and 0.7 for a metal's p."}, "notes": ["Our DFT code projects the states on free atoms' orbitals, made orthogonal by Löwdin's method, and our own script averages over energy, so counts and shares are approximate.", "A shell's centre is the mean energy of the middle 80% of its filled states, over all its element's atoms, and its marks are the means around their 10% and 90% points. Its count includes its share of the bonds, so a formally empty shell has one too.", "Energies are from the valence-band top, and states are counted down to −12 eV, or −17 for Rb 4p, U 6d and S 3p. A shell may have gaps between its marks, so its centre is a mean and needn't be a level. Weight in a distant band can pull a mark far out, and the centre too.", "In reality the 5f states of U are much changed by spin–orbit coupling and by correlation, which are left out, so their figures are only a rough guide.", "The shares of the highest filled and the lowest empty state are means over any states that are degenerate with them. Those within 0.3 eV can differ, since a flatter band nearby can outweigh that state.", "The rest of the states lies in shells that aren't named, such as most elements' outer s, or in no orbital, as between the atoms. Most metals' empty p shells aren't projected on, so their neighbours' counts and shares take in part of that weight.", "The empty d shell of Sr is projected on for the shares, and not for the counts.", "The d shells of Sr and U are wide enough to take in part of the neighbours' states, so their weight in the filled states can be too high.", "These states are calculated without spin–orbit coupling, which would split Rb 4p.", "The remaining notes are on the crystal's structure and ground state.", "A partly filled 5f shell has several states in r²SCAN, and a calculation can end in one that is up to 0.1 eV per atom above the lowest, with another gap and another ranking of the magnetic orders.", "The ground state's moments on uranium are the spins alone, without the orbital moments that spin–orbit coupling brings. The real moments on uranium, and their order, may be quite different, or they may vanish.", "r²SCAN puts the filled 5f levels of uranium too high and the empty ones too low, so the real gap may be much wider than r²SCAN's.", "With spin–orbit coupling a gap in r²SCAN+rVV10 is usually too narrow, so it needn't be nearer the real one than the gap without.", "r²SCAN+rVV10 can choose the wrong magnetic order, or give one to a crystal that really has none."], "values": {"filled_shells": {"Rb 4p": {"electrons_per_atom": 6.0, "centre_eV": -10.56, "lower_mark_eV": -10.8, "upper_mark_eV": -10.5}, "U 6d": {"electrons_per_atom": 2.8, "centre_eV": null, "lower_mark_eV": null, "upper_mark_eV": -2.0}, "U 5f": {"electrons_per_atom": 2.9, "centre_eV": -0.99, "lower_mark_eV": -2.4, "upper_mark_eV": 0.0}, "S 3p": {"electrons_per_atom": 4.9, "centre_eV": -1.89, "lower_mark_eV": -3.3, "upper_mark_eV": -0.8}}, "shares_within_0.3_eV_of_the_valence_band_top_percent": {"U 5f": 54, "S 3p": 44, "Sr 4d": 1, "the rest": 1}, "shares_within_0.3_eV_of_the_conduction_band_bottom_percent": {"U 5f": 78, "S 3p": 11, "Sr 4d": 5, "U 6d": 2, "the rest": 4}, "shares_of_the_highest_filled_state_percent": {"U 5f": 99, "S 3p": 1}, "shares_of_the_lowest_empty_state_percent": {"U 5f": 80, "Sr 4d": 9, "S 3p": 7, "the rest": 4}}, "structure": {"cell": {"a": 5.09, "b": 7.396, "c": 14.142}, "sites": [["Rb", "2a", 0, 0, 0], ["Sr", "4j", 0.5, 0, 0.2892], ["U", "2c", 0.5, 0.5, 0], ["S", "2d", 0.5, 0, 0.5], ["S", "8l", 0, 0.2351, 0.3634]], "relaxed_in": "r²SCAN+rVV10", "starting_structure": "a calculated one from the Alexandria database"}, "ground_state": {"method": "r²SCAN+rVV10", "program": "our DFT code", "energy_above_hull_meV_per_atom": 55, "magnetic_order": "antiferromagnetic"}, "notes_on_the_results": {"notes": ["Part of U 6d lies far down, among the s bands, which pull its lower mark down to −11.9 eV, and can pull its centre too, which comes out at −4.73 eV, so neither is given as a value.", "The highest energy at which Rb 4p holds most of the states is −10.39 eV, and the next band begins 5.80 eV above that."]}, "run_times": {"this_property": ["Our DFT code, r²SCAN+rVV10 single point with density of states, 2 runs (18 atoms, 48 k-points, 448-point k-mesh for the density of states, spin-polarised): 2.9 to 3.0 min each on 16 vCPUs (Intel Xeon).", "Of these, the runs added for the analysis of the shells (methods run: r²SCAN+rVV10) used 48 vCPU-minutes.", "Of these, the runs added for the analysis of the band edges (methods run: r²SCAN+rVV10) used 46 vCPU-minutes.", "A calculation may also rest on runs that weren't added for it."]}}